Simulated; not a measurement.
{"formula": "HfMnPt2", "space_group": "P4/mmm", "property": "magnetocrystalline anisotropy and orbital moments", "method": {"name": "r²SCAN with spin–orbit coupling, in the projected form, by second variation, summed by tetrahedra", "program": "dft", "known_error": "On 20 ferromagnetic metals in our tests, given their measured structures and orders, it had the measured easy direction for 16 and the anisotropy constant within a factor of two for 10, but another order can reverse its sign. r²SCAN has no unique form for spins that can tilt. On 60 random magnets with small cells, in the DFT code but with smearing, older PAW data and coarser k-meshes, the spin–orbit part in its multicollinear form, which we trust less, differed from the projected form's by a median of 21%, and had the other sign for 6. In the projected form, second variation came within 10% of self-consistent runs for 56 of the 58 of those that had both."}, "notes": ["In the calculated order, spins are opposed in all of the Mn–Mn pairs at 3.85 Å and in none at 4.09 Å. The real crystal's pattern can be another.", "With so heavy an element, second variation can be a third off a self-consistent result.", "The anisotropy is for 0 K, and includes the dipolar energy. We haven't tested the orbital moments against measurements.", "The remaining notes are on the crystal's structure and ground state.", "r²SCAN can give a metal moments that are too large, or that the real one lacks, and can choose the wrong order."], "caution": "The crystal's structure or ground state is in some doubt; see the notes after the results.", "structure": {"cell": {"a": 4.09, "c": 3.853}, "sites": [["Hf", "1a", 0, 0, 0], ["Mn", "1c", 0.5, 0.5, 0], ["Pt", "2e", 0, 0.5, 0.5]], "relaxed_in": "r²SCAN", "starting_structure": "a calculated one from the Alexandria database"}, "values": {"anisotropy_constant_MJ_per_m3": -4.31, "anisotropy_energy_meV_per_magnetic_atom": -1.7, "easy_plane_at_right_angles_to": "c", "direction_is_clear_of_the_k_point_error": true, "orbital_moments_μB": {"spins along c": {"Hf": -0.027, "Mn": 0.005}, "spins along a": {"Hf": -0.004, "Mn": -0.002}}}, "ground_state": {"method": "r²SCAN", "program": "dft", "energy_above_hull_meV_per_atom": 93, "magnetic_order": "antiferromagnetic"}, "notes_on_the_results": {"notes": ["Spin–orbit coupling is added to the collinear state by second variation. In r²SCAN the spin moments within atomic spheres are Mn ±3.83 μB.", "The spins lie in the plane at right angles to c. Along c they cost 1.74 meV per magnetic atom more, so K = −4.31 MJ/m³, to within about 0.14 from the k-points and how they are summed.", "In meV per magnetic atom, the energy along a less that along c is made of −1.68 from spin–orbit coupling in second variation with smearing, +0.03 from removing the smearing and −0.08 from the dipolar fields between the atoms (without a sample's shape). Half the change in each element's spin–orbit energy is Hf +0.25, Mn −0.44, Pt −1.54. That splits what two elements cause together equally between them, and would add up to the first part if second order were exact.", "Orbital moments are means over a site's atoms, projected on orthogonalised (Löwdin) atomic orbitals, in second variation, and positive where parallel to the atom's spin.", "The dipolar part is summed over the spin density of the run without spin–orbit coupling. It leaves out each atom's field on itself, taking an atom to be all the points that lie nearest to it.", "In its projected form, r²SCAN sees the spin density only along the direction that is being tested, so a tilt of the spins away from that direction has no exchange field.", "The finest k-mesh has 3,240 points. The directions' energies are summed on it by tetrahedra, which have no smearing but converge more slowly with the k-mesh. The density, the spin and orbital moments and the elements' shares have a Gaussian smearing of 0.1 eV. The PAW data and the cutoff, of 627 eV, are the defaults of the DFT code.", "The remaining notes are on the crystal's structure and ground state.", "Against the structure on which the magnetic orders were first compared, the lowest one's relaxation strains the crystal by up to 1.8%."]}, "run_times": {"this_property": ["r²SCAN single point (8 atoms, 405 k-points, spin-polarised): 40 s on 4 vCPUs (Intel Xeon).", "NumPy and SciPy, dipolar sum over the spin density: 5 s on 4 vCPUs (Intel Xeon).", "r²SCAN single point with force-theorem magnetic anisotropy, continued from the converged state (8 atoms, 405 k-points, 3,240-point k-mesh for the non-self-consistent bands, spin-polarised): 8.0 min on 4 vCPUs (Intel Xeon).", "Together these used 35 vCPU-minutes."]}}